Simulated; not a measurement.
{"formula": "Sm2Bi2Ti3O12", "space_group": "I4/mmm", "property": "electronic permittivity and Born charges", "method": {"name": "HSE06 perturbation theory, with the ions held, on the structure from r²SCAN", "program": "our DFT code", "known_error": "In our tests of HSE06 on 19 crystals without moments, the electronic permittivity was typically 2% from the measured one, and at worst 35% too low, but no tested crystal had 4f in the core."}, "notes": ["The indices and the reflectance, at normal incidence, hold well below the gap and above the vibrations, and the polarisability is by Clausius and Mossotti's relation. A single permittivity is a mean over directions, and the single index and the reflectance follow from the mean electronic permittivity. The principal indices are listed lowest first, and the birefringence is their spread.", "Tensors have x along a and y in the plane of a and b, and a Born tensor is that of the atom at its site's listed position, with a row for each direction of the field. An element's sites are numbered in the structure's order.", "The values leave out spin–orbit coupling.", "The remaining notes are on the crystal's structure and ground state.", "Sm is calculated as trivalent, with its 4f electrons held in the core, so their moment and levels are left out. Its PAW file is pslibrary's, regenerated with an added f projector that was set by agreement with VASP.", "Sm's empty 4f level may really lie below the conduction band, and narrow the gap.", "The gap in r²SCAN is usually too narrow, unless a real 4f level lies inside it.", "The ground state's values with spin–orbit coupling are our DFT code's without it, plus the changes that VASP finds in r²SCAN, since our DFT code can't add it with our PAW files that hold 4f electrons in the core."], "caution": "Some of these results are doubtful; see the notes after them.", "structure": {"cell": {"a": 3.793, "c": 32.663}, "sites": [["Sm", "4e", 0, 0, 0.4343], ["Bi", "4e", 0, 0, 0.289], ["Ti", "2a", 0, 0, 0], ["Ti", "4e", 0, 0, 0.1271], ["O", "4c", 0, 0.5, 0], ["O", "4d", 0, 0.5, 0.25], ["O", "4e", 0, 0, 0.0587], ["O", "4e", 0, 0, 0.1815], ["O", "8g", 0, 0.5, 0.1136]], "relaxed_in": "r²SCAN", "starting_structure": "a calculated one from the Materials Project"}, "values": {"electronic_permittivity": 5.38, "refractive_index": 2.32, "principal_refractive_indices": [2.281, 2.339, 2.339], "birefringence": 0.059, "reflectance_below_the_gap": 0.158, "electronic_polarisability_Å3_per_formula_unit": 33.3, "electronic_permittivity_tensor": [[5.47, 0, 0], [0, 5.47, 0], [0, 0, 5.2]], "born_charges_e": [{"site": "Sm", "mean": 4.18, "tensor": [[4.23, 0, 0], [0, 4.23, 0], [0, 0, 4.08]]}, {"site": "Bi", "mean": 4.69, "tensor": [[5.11, 0, 0], [0, 5.11, 0], [0, 0, 3.86]]}, {"site": "Ti1", "mean": 6.41, "tensor": [[6.6, 0, 0], [0, 6.6, 0], [0, 0, 6.04]]}, {"site": "Ti2", "mean": 5.63, "tensor": [[5.46, 0, 0], [0, 5.46, 0], [0, 0, 5.95]]}, {"site": "O1", "mean": -3.15, "tensor": [[-2.05, 0, 0], [0, -5.4, 0], [0, 0, -2.01]]}, {"site": "O2", "mean": -2.88, "tensor": [[-3.09, 0, 0], [0, -3.09, 0], [0, 0, -2.47]]}, {"site": "O3", "mean": -3.0, "tensor": [[-2.41, 0, 0], [0, -2.41, 0], [0, 0, -4.18]]}, {"site": "O4", "mean": -2.86, "tensor": [[-2.19, 0, 0], [0, -2.19, 0], [0, 0, -4.2]]}, {"site": "O5", "mean": -2.91, "tensor": [[-2.14, 0, 0], [0, -4.56, 0], [0, 0, -2.02]]}]}, "ground_state": {"method": "r²SCAN", "program": "our DFT code", "energy_above_hull_meV_per_atom": 35, "magnetic_order_without_4f_moments": "none"}, "notes_on_the_results": {"notes": ["The field's k-mesh was a little too coarse. So HSE06's response is corrected by two thirds of the change that r²SCAN shows from that mesh to a converged one, since HSE06's electronic permittivity changed by about that share in our tests. Uncorrected, the mean electronic permittivity is 5.35.", "The structure's stability wasn't tested in HSE06. In r²SCAN a vibration at Γ is imaginary, at 91i cm⁻¹."]}, "run_times": {"this_property": ["Our DFT code, HSE06 single point (19 atoms, 25 k-points): 51 s on 16 vCPUs (Intel Xeon).", "Our DFT code, HSE06 DFPT permittivity and Born charges with their ground state (19 atoms, 25 k-points): 14 min on 16 vCPUs (Intel Xeon).", "Our DFT code, r²SCAN DFPT permittivity and Born charges with their ground state (19 atoms, 25 k-points): 57 s on 16 vCPUs (Intel Xeon).", "Our DFT code, r²SCAN DFPT permittivity and Born charges with their ground state (19 atoms, 81 k-points, 400-point k-mesh for the field's response in a reduced basis): 2.3 min on one H100 GPU.", "Together these used 4.2 vCPU-hours and 2.3 min of an H100."]}}